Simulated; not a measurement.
{"formula": "Mg4MnTa3N8", "space_group": "R-3m", "property": "magnetic ground state among collinear orders", "method": {"name": "r²SCAN", "program": "dft", "known_error": "On metals of V to Ni other than oxides and halides in our tests, it told rightly whether a magnet has a net moment or is an antiferromagnet in 82 of 96, made strong magnets' net moments 14% too large on average, and gave moments to 13 of 22 that have no magnetic order. Its competing phases and elements may have used any of our builds. Put on one zero, their energies agreed within 0.13 meV per atom in nine of ten, but about one magnetic run in fifty ended in another state."}, "notes": ["The moments are spins alone, and a site's is that within a sphere whose radius is about 0.4 of its atom's shortest bond.", "A label such as N2 counts that element's sites, in the structure's order.", "The values with spin–orbit coupling rest on a further run, with no atom moved and the spins started along c. All the others leave it out.", "The polarisation is averaged over about 0.1 eV.", "Moments that are too large can reverse the polarisation's sign, as they do in iron.", "In our tests r²SCAN made most magnetic metals' net moments too large, a few by over half. A weak moment can be several times too large, and even a large one may not be real."], "caution": "Some of these results are doubtful; see the notes after them.", "structure": {"cell": {"a": 6.154, "c": 15.214}, "sites": [["Mg", "3a", 0, 0, 0], ["Mg", "9e", 0.5, 0, 0], ["Mn", "3b", 0, 0, 0.5], ["Ta", "9d", 0.5, 0, 0.5], ["N", "6c", 0, 0, 0.2464], ["N", "18h", 0.1613, 0.8387, 0.0877]], "relaxed_in": "r²SCAN", "starting_structure": "a calculated one from the Alexandria database"}, "values": {"magnetic_order": "ferromagnetic", "kind_of_order_is_decided_in_this_method": false, "net_moment_μB_per_formula_unit": 4.48, "magnetisation_T": 0.31, "site_moments_μB": {"Mn": 3.84, "N2": 0.03}, "spin_polarisation_at_fermi_level_percent": 36, "with_spin_orbit": {"sizes_of_spin_moments_μB": {"Mn": 3.84}, "net_spin_moment_μB_per_formula_unit": 4.36}, "without_it_on_the_same_k_points": {"sizes_of_spin_moments_μB": {"Mn": 3.84}, "net_spin_moment_μB_per_formula_unit": 4.36}, "list_of_orders": [{"order": "parallel spins", "energy_meV_per_magnetic_atom": 0}, {"order": "spins opposed in none of the Mn–Mn pairs at 6.15 Å and all at 6.19 Å", "energy_meV_per_magnetic_atom": 12.5}, {"order": "spins opposed in 1/3 of the Mn–Mn pairs at 6.15 Å and 1/6 at 6.19 Å", "energy_meV_per_magnetic_atom": 13.8}, {"order": "spins opposed in 2/3 of the Mn–Mn pairs at 6.15 Å and 2/3 at 6.19 Å", "energy_meV_per_magnetic_atom": 19.3}]}, "ground_state": {"method": "r²SCAN", "program": "dft", "energy_above_hull_meV_per_atom": 64}, "notes_on_the_results": {"notes": ["By their coarse meshes of k-points, the list's energies can be several meV off.", "The magnetic order is undecided, since the lowest states are too close to rank with confidence. One of them has opposed spins and no net moment, and the values are for another.", "This is the lowest state found from seven collinear starts. The list's distances and energies, per Mn, are from rougher runs with fewer k-points, on the structure relaxed from parallel spins. With the two compared states relaxed and with the full k-points, the best other state lies 3.0 meV per Mn higher. The list leaves out further states, from +25 up.", "Without a U, r²SCAN may turn an insulating nitride with moments into a metal: in our tests HSE06 opened a gap of over 0.3 eV in 12 of 40 such metals."]}}